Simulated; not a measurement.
{"formula": "SrPd4Pt", "space_group": "Cmmm", "property": "relaxed structure and formation energy", "method": {"name": "r²SCAN", "program": "dft", "known_error": "On alloys and other crystals with few anions or none in our tests, it missed measured formation enthalpies by 0.05 eV per atom and volumes by 1.5% on average. Its competing phases and elements may have used one too. Put on one zero, their energies agreed within 0.13 meV per atom in nine of ten, but about one magnetic run in fifty ended in another state."}, "notes": ["A learned potential took the relaxation's first steps, and DFT finished it. No distortion of lower symmetry was looked for, except any that an order of spins or orbitals brings, so the crystal may be unstable against one.", "The values with spin–orbit coupling rest on a further run, with no atom moved. All the others leave it out.", "The hull is built from a list of measured and predicted phases of these elements, in the same method. Most of those were relaxed by a learned potential and then loosely by DFT, which in a few left the potential's cell as it was.", "In our tests the cohesive energies of 22 transition metals missed by 0.4 eV per atom on average, and a compound carries its elements' errors in proportion.", "The states at the Fermi level are averaged over about 0.1 eV.", "A label such as Pd1 counts that element's sites, in the structure's order.", "The formation energy is relative to fcc Sr (ferromagnetic in r²SCAN, unlike the real metal; the moments lower that metal by about 8 meV per Sr atom), fcc Pd (ferromagnetic in r²SCAN, unlike the real metal; the moments lower that metal by about 10 meV per Pd atom) and fcc Pt.", "Our list of phases has no other structure of this formula, so none was compared."], "structure": {"cell": {"a": 5.431, "b": 9.327, "c": 4.395}, "sites": [["Sr", "2a", 0, 0, 0], ["Pd", "4f", 0.25, 0.25, 0.5], ["Pd", "4i", 0, 0.3359, 0], ["Pt", "2c", 0.5, 0, 0.5]], "relaxed_in": "r²SCAN", "before_relaxation": {"source": "a guess, made by putting other elements into another crystal's structure, and relaxing or resizing it with learned potentials", "space_group": "Cmmm", "cell": {"a": 5.465, "b": 9.302, "c": 4.385}, "sites": [["Sr", "2a", 0, 0, 0], ["Pd", "4f", 0.25, 0.25, 0.5], ["Pd", "4i", 0, 0.3364, 0], ["Pt", "2c", 0.5, 0, 0.5]]}}, "values": {"formation_energy_eV_per_atom": -0.443, "energy_above_hull_meV_per_atom": 1, "cohesive_energy_eV_per_atom": 4.42, "band_gap_eV": 0.0, "states_at_fermi_level_per_eV_per_atom": 0.84, "unenhanced_sommerfeld_coefficient_mJ_per_K2_per_mol_of_atoms": 1.99, "density_g_per_cm3": 10.57, "volume_Å3_per_atom": 18.55, "magnetic_order": "none", "formation_energy_with_spin_orbit_eV_per_atom": -0.437, "band_gap_with_spin_orbit_eV": 0.0, "states_at_fermi_level_with_spin_orbit_per_eV_per_atom": 0.86, "dimensions_of_bonding": 3, "is_polar": false, "nearest_neighbours_Å": {"Pd–Pt": 2.68, "Sr–Pd": 3.12}, "neighbours": {"Sr": "14 Pd (4 at 3.12, 2 at 3.13 and 8 at 3.48 Å) and 4 Pt at 3.49 Å", "Pd1": "2 Pt at 2.70 Å, 6 Pd (4 at 2.70 and 2 at 2.72 Å) and 4 Sr at 3.48 Å [icosahedron]", "Pd2": "2 Pt at 2.68 Å, 7 Pd (4 at 2.70, 1 at 3.06 and 2 at 3.15 Å) and 3 Sr (2 at 3.12 and 1 at 3.13 Å)", "Pt": "8 Pd (4 at 2.68 and 4 at 2.70 Å) and 4 Sr at 3.49 Å [icosahedron]"}, "lowest_mixture_of_other_formulas": [{"formula": "SrPd5", "space_group": "P6/mmm", "share_of_atoms": 0.6, "formation_energy_eV_per_atom": -0.382, "structure_is_from": "the Materials Project"}, {"formula": "Sr2Pd5Pt5", "space_group": "Pmmm", "share_of_atoms": 0.4, "formation_energy_eV_per_atom": -0.537, "structure_is_from": "Alexandria"}], "energy_above_that_mixture_meV_per_atom": 1}, "notes_on_the_results": {"notes": ["The relaxed crystal is itself among the listed phases, one built by analogy with a form of LaNi₄Pt.", "No lower state came from starting with parallel or opposed spins."]}, "run_times": {"relaxation_and_ground_state": ["The learned potential PET-MAD, first guess at the structure, which DFT may not use (6 atoms): 9 s on 4 vCPUs (AMD EPYC).", "r²SCAN single point, 16 runs: from 7 s (6 atoms, 288 k-points, light settings) to 32 s (12 atoms, 144 k-points, spin-polarised, light settings) on 4 vCPUs (AMD EPYC), summing to 4.9 min.", "r²SCAN single point (12 atoms, 180 k-points, spin-polarised, light settings): 12 s on 16 vCPUs (AMD EPYC).", "r²SCAN relaxation (6 atoms, 320 k-points, 6 steps): 18 s on 4 vCPUs (AMD EPYC).", "r²SCAN relaxation (6 atoms, 891 k-points, 4 steps): 10 s on 16 vCPUs (AMD EPYC).", "r²SCAN single point with band energies (6 atoms, 420 k-points, bands at 317 k-points): 12 s on 16 vCPUs (AMD EPYC).", "r²SCAN single point with density of states (6 atoms, 216 k-points, 1,728-point k-mesh for the density of states): 23 s on 4 vCPUs (AMD EPYC).", "r²SCAN+SOC single point with density of states (6 atoms, 216 k-points, 1,728-point k-mesh for the density of states): 22 s on 16 vCPUs (AMD EPYC).", "Together these used 38 vCPU-minutes."]}}